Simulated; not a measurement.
{"formula": "YS2", "space_group": "C2/m", "property": "Seebeck coefficient against doping and temperature", "of": {"carriers": "electrons"}, "method": {"name": "Boltzmann equation at a constant relaxation time, on r²SCAN's bands with spin–orbit coupling", "program": "The DFT code and BoltzTraP2 26.3.1", "known_error": "In our only tests with gaps over 1 eV in r²SCAN, on three oxides and TiCoSb, whose gaps reach 2.2 eV, it fell short of all 14 measured coefficients, typically by a third."}, "notes": ["BoltzTraP2 interpolated the bands from 419 k-points that symmetry leaves distinct, and misses further points near the edges by about 1 meV.", "Each mass is that of one parabolic band with as many electrons and the same conductivity or Seebeck coefficient.", "The values without an axis are for grains of all orientations side by side. In so low a symmetry the axes are the conductivity's principal ones, which are found anew at each doping and temperature.", "While one sign of carrier conducts, the coefficient depends on how the relaxation time changes with energy, and not on its length. The second set of values has scattering in proportion to the density of states, which in doped crystals missed measurements by more, nearly always falling short, and sometimes had the wrong sign.", "Doping only moves the Fermi level in the static crystal's bands, which is crude at 10²¹ per cm³. Phonon drag and polarons are left out, and whether the crystal can be so doped or so heated isn't calculated.", "The remaining notes are on the crystal's structure and ground state.", "The gap in r²SCAN is typically 20 to 30% too narrow, by our tests."], "structure": {"cell": {"a": 8.836, "b": 4.281, "c": 7.324, "beta": 95.53}, "sites": [["Y", "4i", 0.1779, 0, 0.2216], ["S", "4i", 0.1365, 0, 0.8466], ["S", "4i", 0.3925, 0, 0.5449]], "relaxed_in": "r²SCAN", "starting_structure": "a calculated one from the Open Quantum Materials Database"}, "values": {"net_doping_per_cm3": [1e+18, 1e+19, 1e+20, 1e+21], "seebeck_coefficient_microvolt_per_K": {"300 K": [-425, -233, -83, -52], "600 K": [-536, -341, -175, -105], "900 K": [-637, -440, -262, -146]}, "seebeck_coefficient_with_scattering_by_density_of_states_microvolt_per_K": {"300 K": [-372, -184, -42, 7], "600 K": [-460, -264, -85, 22], "900 K": [-524, -326, -138, -1]}, "seebeck_coefficient_by_axis_microvolt_per_K": {"best conducting": {"300 K": [-424, -232, -83, -50], "600 K": [-534, -339, -172, -102], "900 K": [-632, -435, -256, -141]}, "second": {"300 K": [-427, -235, -86, -59], "600 K": [-541, -346, -179, -113], "900 K": [-644, -448, -269, -155]}, "third": {"300 K": [-423, -231, -84, -54], "600 K": [-542, -348, -186, -110], "900 K": [-649, -453, -275, -153]}}, "conductivity_over_relaxation_time_1e18_per_ohm_m_s": {"300 K": [0.06, 0.6, 5.5, 32], "600 K": [0.053, 0.53, 4.8, 30], "900 K": [0.042, 0.42, 3.9, 28]}, "conductivity_over_relaxation_time_by_axis_1e18_per_ohm_m_s": {"best conducting": {"300 K": [0.12, 1.2, 11, 62], "600 K": [0.11, 1.1, 9.7, 59], "900 K": [0.084, 0.83, 7.7, 53]}, "second": {"300 K": [0.033, 0.33, 3.2, 20], "600 K": [0.031, 0.3, 2.8, 19], "900 K": [0.025, 0.25, 2.3, 17]}, "third": {"300 K": [0.024, 0.24, 2.2, 15], "600 K": [0.022, 0.21, 2.0, 14], "900 K": [0.018, 0.18, 1.7, 13]}}, "fermi_level_above_the_conduction_band_bottom_eV": {"300 K": [-0.06, 0.0, 0.12, 0.33], "600 K": [-0.19, -0.06, 0.09, 0.3], "900 K": [-0.35, -0.17, 0.02, 0.26]}, "conductivity_mass_in_electron_masses": {"300 K": [0.47, 0.47, 0.51, 0.87], "600 K": [0.53, 0.53, 0.58, 0.92], "900 K": [0.67, 0.67, 0.72, 1.0]}, "seebeck_mass_in_electron_masses": {"300 K": [0.59, 0.59, 0.63, 1.8], "600 K": [0.7, 0.71, 0.83, 1.9], "900 K": [1.0, 1.0, 1.2, 2.0]}, "highest_power_factor_over_relaxation_time_1e10_W_per_m_K2_s": {"300 K": 8.9, "600 K": 34, "900 K": 59}, "doping_at_that_power_factor_per_cm3": {"300 K": 1e+21, "600 K": 1e+21, "900 K": 1e+21}, "seebeck_coefficient_at_that_power_factor_microvolt_per_K": {"300 K": -52, "600 K": -105, "900 K": -146}, "with_a_coefficient_of_at_least_100_microvolt_per_K": {"highest_power_factor_over_relaxation_time_1e10_W_per_m_K2_s": {"300 K": 4.0}, "doping_at_that_power_factor_per_cm3": {"300 K": 4e+19}, "seebeck_coefficient_at_that_power_factor_microvolt_per_K": {"300 K": -130}}, "gap_of_these_bands_eV": 2.2}, "ground_state": {"method": "r²SCAN", "program": "dft", "energy_above_hull_meV_per_atom": 3, "magnetic_order": "none"}, "notes_on_the_results": {"notes": ["The bands have a gap of 2.20 eV, against a gap of 2.21 eV without spin–orbit coupling.", "Within 0.3 eV of their bottom, the conduction bands have minima at the zone-boundary point k = (0, 0, 0.5) (one valley) and at a point near k = (0.92, 0, 0.19) (2 valleys, 0.23 eV higher). Here k is in the reciprocal axes of the conventional cell. Valleys with a barrier of under 15 meV between them count as one.", "The highest power factor is sought among the dopings of 10¹⁷ to 10²¹ per cm³ that give the coefficient the carriers' own sign, and leave the Fermi level within 0.5 eV of the gap. At 300, 600 and 900 K it is still rising at one of those limits. At 300 K its coefficient is under 100 μV/K in size, so the carriers' own conduction of heat would leave a poor thermoelectric."]}, "run_times": {"this_property": ["r²SCAN+SOC single point with band energies, 3 runs (6 atoms, 72 k-points): from 9 s (bands at 70 k-points) to 19 s (bands at 299 k-points) on 16 vCPUs (AMD EPYC), summing to 38 s.", "BoltzTraP2, band interpolation and Boltzmann transport (6 atoms, 7 bands, 419 irreducible k-points): 7 s on 4 vCPUs (Intel Xeon).", "BoltzTraP2, band interpolation and search for valleys (6 atoms, 7 bands, 419 irreducible k-points): 5 s on 4 vCPUs (Intel Xeon).", "Together these used 11 vCPU-minutes."]}}